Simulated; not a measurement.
{"material": "amorphous Si₅₀H₃₃N₁₇ at 1.855 g/cm³", "family": "covalent amorphous films", "design": {"base": "Si", "second": "N", "second_percent": 17, "third": "H", "third_percent": 33, "fourth": null, "fourth_percent": 0, "packing": 80}, "nominal_atomic_percent": {"H": 33.0, "N": 17.0, "Si": 50.0}, "method": "One cell of this glass, which learned potentials quenched from the melt and DFT then relaxed. One cell's values scatter about the glass's. Springs hindered gas molecules from forming while it was hot, and where there is Si they also hinder any O from bonding to C or H. The density is an input. So fast a quench leaves far more dangling bonds than a real film has, and the composition may really crystallise or unmix. VASP then calculated the cells in r²SCAN+rVV10 at one k-point, without spin. A learned potential proposes how the ions follow a strain or a field, and directions in which it slides are pinned. That can leave one cell's modulus a fifth too high. The moduli are Voigt's averages, an upper bound. Neighbours are counted within 0.4 Å of the sum of their covalent radii but not across four-membered rings, and their means are over the atoms other than hydrogen. The mean bond length averages each kind of bond's median, and leaves out bonds to hydrogen. The formation energy is from the elements' crystals and molecules, with no correction. The electrons' responses are plain r²SCAN's. The spectrum is of independent electrons on a finer mesh, with the empty bands raised by HSE06's shift. The index is at 633 nm, from ε∞ in a finite field, with that spectrum's dispersion.", "check_against_measurements": {"summary": "Against measurements on deposited films, at their measured densities, this method's mean error, and its root-mean-square error in a change, were: Young's modulus 15% high and 31% (9 cases, and 4 with no value); index 31% high and 76% (10 cases, and 7 with no value); dielectric constant κ 4% low and 23% (13 cases, and 1 with no value). Over amorphous materials of all sorts, they were 1% high and 2% for 50 bond lengths, and 1% high and 13% for 53 coordination numbers. The index did no better than predicting no change. No formation energy or thermal conductivity was compared.", "properties": {"Young's modulus": {"bar": "missed, with an error in a change of 31%, against a bar of 22% and 143% for predicting no change", "least_change_taken_as_resolved": "37%"}, "dielectric constant κ": {"bar": "missed, with an error in a change of 23%, against a bar of 15% and 40% for predicting no change", "least_change_taken_as_resolved": "27%"}, "mean bond length": {"bar": "missed, with an error in a change of 2.7% among films, against a bar of 2% and 22% for predicting no change", "least_change_taken_as_resolved": "4%"}, "mean coordination number": {"bar": "missed, with an error in a change of 13% (15% among films), against a bar of 10% and 69% for predicting no change", "least_change_taken_as_resolved": "17%"}}, "failed": {"refractive index": "an error in a change of 76%, against a bar of 3.5% and 18% for predicting no change"}}, "atoms_in_the_cell": {"H": 44, "N": 22, "Si": 66}, "density_g_per_cm3": 1.855, "youngs_modulus_gpa": 62.489, "mean_coordination": 3.727, "mean_bond_length_angstrom": 2.095, "formation_energy_ev_per_atom": -0.17, "pressure_gpa": -0.515, "bulk_modulus_gpa": 39.947, "shear_modulus_gpa": 25.212, "failures": [], "structure_from_the_learned_potential": {"cubic_cell_side_angstrom": 12.546, "positions_angstrom": {"H": [[4.854, 2.18, 1.204], [2.249, 1.816, 0.96], [0.902, 2.675, 2.913], [6.506, 0.308, 12.019], [12.485, 1.431, 0.434], [9.123, 1.392, 2.68], [10.997, 11.85, 0.641], [4.492, 2.551, 9.187], [8.02, 3.3, 1.742], [3.521, 12.107, 0.915], [9.172, 0.549, 1.278], [10.998, 0.698, 4.694], [4.676, 1.797, 11.415], [11.932, 1.257, 10.409], [11.566, 10.233, 8.073], [11.878, 10.564, 3.717], [12.409, 12.437, 7.073], [10.146, 9.962, 10.494], [8.674, 11.513, 12.17], [5.311, 5.075, 0.115], [2.122, 5.417, 9.413], [11.078, 6.716, 11.129], [10.938, 4.612, 10.431], [10.973, 8.485, 3.675], [10.9, 0.633, 8.445], [0.529, 8.655, 3.127], [1.267, 2.752, 9.674], [4.037, 8.909, 7.032], [0.179, 7.205, 7.977], [7.367, 10.228, 8.517], [0.56, 9.139, 9.715], [1.704, 8.626, 6.951], [7.914, 0.149, 9.671], [3.748, 11.924, 9.966], [12.083, 10.292, 5.745], [5.456, 11.904, 4.458], [8.805, 6.416, 0.708], [11.289, 11.998, 3.232], [12.343, 7.051, 1.039], [12.195, 11.458, 10.648], [7.773, 3.734, 11.707], [10.228, 9.787, 1.728], [0.839, 1.635, 5.068], [10.78, 4.315, 2.816]], "N": [[9.041, 0.461, 2.282], [1.723, 0.523, 11.26], [6.367, 7.473, 0.224], [2.148, 10.401, 11.396], [8.638, 8.873, 12.239], [7.992, 10.545, 1.99], [1.407, 11.885, 1.225], [2.974, 8.39, 9.312], [6.288, 10.38, 12.436], [3.644, 6.708, 1.343], [8.923, 7.823, 9.525], [6.123, 0.025, 1.995], [5.946, 8.737, 10.03], [11.971, 11.268, 2.982], [2.49, 9.247, 1.405], [4.614, 6.095, 9.736], [4.138, 8.329, 11.722], [11.127, 7.705, 11.366], [1.516, 7.798, 11.789], [3.307, 6.444, 7.285], [12.45, 9.656, 0.465], [4.047, 12.119, 0.043]], "Si": [[5.473, 2.04, 10.192], [3.001, 11.891, 11.222], [4.357, 7.75, 10.12], [5.356, 6.247, 1.023], [6.285, 5.596, 9.339], [4.569, 10.466, 7.099], [9.559, 8.465, 4.178], [3.104, 3.988, 5.177], [8.991, 9.848, 6.005], [7.226, 7.761, 9.07], [2.931, 7.926, 0.342], [7.995, 7.651, 0.81], [6.305, 4.951, 7.104], [1.791, 8.963, 10.49], [2.515, 10.695, 4.443], [3.004, 6.712, 3.043], [5.713, 11.982, 0.365], [8.782, 3.08, 8.682], [6.206, 8.757, 4.477], [9.727, 0.981, 5.439], [3.399, 5.332, 8.658], [7.449, 2.989, 6.761], [7.165, 3.272, 2.975], [0.349, 0.148, 10.212], [4.264, 1.165, 6.341], [1.509, 1.6, 3.741], [5.764, 8.837, 11.905], [11.585, 7.302, 7.004], [11.358, 10.61, 1.345], [7.274, 8.376, 6.678], [10.455, 4.652, 9.005], [8.144, 6.259, 6.509], [4.971, 6.823, 4.231], [12.068, 5.323, 5.578], [1.514, 10.318, 0.468], [4.367, 5.702, 6.07], [8.016, 11.973, 5.238], [6.56, 0.727, 6.809], [9.72, 8.604, 10.884], [3.281, 3.197, 7.397], [1.209, 11.99, 2.963], [7.873, 8.969, 2.754], [1.223, 2.563, 8.194], [10.263, 4.674, 4.174], [8.65, 6.307, 4.223], [3.82, 1.967, 4.154], [6.508, 0.193, 9.168], [11.203, 9.632, 6.759], [7.183, 3.616, 10.342], [5.492, 1.649, 2.441], [10.348, 1.714, 7.587], [2.853, 8.032, 7.63], [8.001, 10.372, 0.271], [12.442, 7.995, 12.456], [9.706, 6.725, 8.291], [1.302, 0.869, 0.346], [11.854, 3.652, 7.381], [8.723, 2.983, 4.777], [7.657, 12.054, 2.756], [1.433, 5.124, 4.056], [2.02, 8.804, 3.068], [2.755, 11.841, 6.674], [6.555, 5.583, 3.063], [5.98, 10.433, 9.005], [1.005, 0.222, 7.954], [4.838, 10.595, 4.75]]}}, "structure_relaxed_by_dft": {"cubic_cell_side_angstrom": 12.546, "positions_angstrom": {"H": [[4.923, 2.277, 1.117], [2.248, 1.795, 0.878], [0.782, 2.585, 2.839], [6.533, 0.199, 11.874], [12.446, 1.367, 0.463], [9.153, 1.4, 2.622], [11.049, 11.883, 0.65], [4.389, 2.77, 9.29], [7.974, 3.416, 1.672], [3.516, 12.126, 0.783], [9.125, 0.602, 1.184], [11.037, 0.663, 4.609], [4.79, 1.765, 11.378], [11.844, 1.171, 10.359], [11.636, 10.264, 8.107], [11.948, 10.523, 3.688], [12.384, 12.492, 6.943], [10.098, 9.932, 10.581], [8.636, 11.435, 12.153], [5.29, 5.035, 0.262], [2.1, 5.283, 9.416], [11.091, 6.689, 11.135], [10.977, 4.564, 10.382], [11.005, 8.578, 3.796], [10.919, 0.667, 8.327], [0.494, 8.705, 3.166], [1.247, 2.782, 9.649], [4.105, 8.923, 7.081], [0.177, 7.235, 8.024], [7.045, 10.303, 8.787], [0.644, 9.02, 9.708], [1.761, 8.619, 7.084], [7.848, 0.321, 9.486], [3.55, 12.06, 9.786], [12.1, 10.327, 5.763], [5.419, 11.917, 4.35], [8.804, 6.379, 0.919], [11.372, 11.992, 3.267], [12.304, 7.077, 1.142], [12.134, 11.348, 10.531], [7.884, 3.662, 11.61], [10.236, 9.825, 1.751], [0.862, 1.616, 5.045], [10.851, 4.522, 2.735]], "N": [[9.002, 0.496, 2.188], [1.616, 0.418, 11.236], [6.337, 7.453, 0.483], [2.196, 10.33, 11.386], [8.621, 8.786, 12.328], [7.968, 10.537, 2.008], [1.468, 11.857, 1.205], [3.061, 8.228, 9.394], [6.247, 10.286, 12.494], [3.616, 6.657, 1.481], [8.919, 7.747, 9.601], [6.114, 0.054, 1.895], [6.03, 8.272, 10.306], [12.035, 11.257, 2.974], [2.464, 9.208, 1.458], [4.624, 5.902, 9.72], [4.121, 8.176, 11.828], [11.125, 7.672, 11.409], [1.507, 7.75, 11.871], [3.325, 6.397, 7.306], [12.462, 9.655, 0.467], [4.048, 12.145, 12.459]], "Si": [[5.445, 2.094, 10.093], [2.97, 11.859, 11.12], [4.42, 7.547, 10.241], [5.329, 6.211, 1.176], [6.308, 5.483, 9.276], [4.66, 10.762, 7.2], [9.59, 8.529, 4.28], [3.086, 4.04, 5.071], [8.985, 9.935, 6.087], [7.21, 7.666, 9.203], [2.912, 7.847, 0.433], [7.989, 7.617, 0.964], [6.35, 4.978, 7.029], [1.866, 8.849, 10.518], [2.512, 10.692, 4.485], [2.971, 6.708, 3.169], [5.703, 11.94, 0.255], [8.799, 3.089, 8.574], [6.229, 8.796, 4.592], [9.777, 1.026, 5.333], [3.373, 5.255, 8.645], [7.549, 3.102, 6.578], [7.193, 3.29, 2.951], [0.274, 0.069, 10.162], [4.235, 1.223, 6.241], [1.49, 1.598, 3.69], [5.754, 8.702, 11.99], [11.598, 7.338, 7.036], [11.378, 10.627, 1.34], [7.269, 8.489, 6.805], [10.466, 4.651, 8.973], [8.155, 6.367, 6.547], [4.966, 6.894, 4.312], [12.139, 5.403, 5.567], [1.544, 10.279, 0.455], [4.382, 5.682, 6.081], [8.017, 12.056, 5.171], [6.586, 0.921, 6.625], [9.701, 8.556, 10.956], [3.216, 3.205, 7.273], [1.262, 11.972, 2.935], [7.908, 9.01, 2.853], [1.195, 2.566, 8.172], [10.358, 4.781, 4.122], [8.696, 6.358, 4.29], [3.807, 2.004, 4.054], [6.469, 0.36, 8.894], [11.226, 9.677, 6.796], [7.238, 3.558, 10.268], [5.499, 1.677, 2.353], [10.377, 1.761, 7.481], [2.976, 8.03, 7.679], [7.962, 10.307, 0.285], [12.43, 7.97, 12.511], [9.725, 6.737, 8.317], [1.274, 0.833, 0.314], [11.865, 3.696, 7.326], [8.849, 3.058, 4.646], [7.639, 12.086, 2.694], [1.364, 5.083, 3.892], [1.99, 8.797, 3.126], [2.708, 11.842, 6.663], [6.571, 5.6, 3.198], [5.675, 10.755, 9.269], [0.938, 0.249, 7.891], [4.839, 10.644, 4.832]]}}, "run_times": ["melt and quenches on learned NEPs in LAMMPS, and an anneal on PET-MAD-S 1.6, 6 runs (128 to 132 atoms): 5,037 to 5,230 s each on 4 vCPUs (AMD EPYC).", "r²SCAN+rVV10 relaxation in VASP, 6 runs (128 to 132 atoms): 377 to 1,442 s each on 16 vCPUs (AMD EPYC, Intel Xeon).", "r²SCAN response to a field in VASP, 4 runs (128 to 132 atoms): 1,192 to 3,266 s each on 16 vCPUs (AMD EPYC, Intel Xeon).", "r²SCAN+rVV10 force constants in VASP, 4 runs (128 to 132 atoms): 549 to 1,252 s each on 16 vCPUs (AMD EPYC, Intel Xeon).", "r²SCAN+rVV10 elastic constants in VASP, 6 runs (128 to 132 atoms): 939 to 1,664 s each on 16 vCPUs (AMD EPYC, Intel Xeon).", "HSE06 levels in VASP, 4 runs (128 to 132 atoms): 140 to 161 s each on 16 vCPUs (AMD EPYC).", "r²SCAN optical spectrum in VASP, 4 runs (128 to 132 atoms): 448 to 3,599 s each on 16 vCPUs (AMD EPYC, Intel Xeon).", "r²SCAN response to a field in VASP (again, by damped steps, as the Born charges had missed their sum rule) (128 atoms): 2,706 s on 16 vCPUs (Intel Xeon)."]}